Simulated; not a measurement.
{"formula": "La4Cu6MgS10", "space_group": "P-1", "property": "refractive index and optical absorption", "method": {"name": "r²SCAN by independent particles, moved to HSE06's gap, without excitons, local fields, phonons or spin–orbit coupling", "program": "dft", "known_error": "In our tests on 54 crystals with direct gaps over 1.2 eV, it missed the refractive index measured below the gap by 3% on average, while Abbe numbers were about a quarter too high, and absorption near the edge was often only half the measured."}, "notes": ["r²SCAN misplaces the f levels of La, so the transitions from or to them are unreliable.", "The onsets share the error of HSE06's gap. In our tests on 80 compounds of Cu or Ag, HSE06 missed the measured gap by 0.35 eV on average, and was usually too narrow.", "Coordinates of k are in the reciprocal axes of the conventional cell.", "The remaining notes are on the crystal's structure and ground state.", "r²SCAN puts Cu's and Ag's filled d levels too high, so such a compound's gap is typically 0.6 to 1.1 eV too narrow, and can close."], "caution": "Some of these results are doubtful; see the notes after them.", "structure": {"cell": {"a": 6.612, "b": 7.306, "c": 8.825, "alpha": 83.71, "beta": 74.27, "gamma": 90}, "sites": [["La", "2i", 0.2231, 0.4269, 0.672], ["La", "2i", 0.4409, 0.0902, 0.2529], ["Cu", "2i", 0.0577, 0.8399, 0.5503], ["Cu", "2i", 0.1666, 0.4044, 0.0735], ["Cu", "2i", 0.2795, 0.7014, 0.1556], ["Mg", "1a", 0, 0, 0], ["S", "2i", 0.0311, 0.9123, 0.2838], ["S", "2i", 0.18, 0.4067, 0.3317], ["S", "2i", 0.182, 0.6921, 0.919], ["S", "2i", 0.3697, 0.2049, 0.9259], ["S", "2i", 0.4104, 0.7707, 0.4996]], "relaxed_in": "r²SCAN", "starting_structure": "a guess, made by putting other elements into another crystal's structure, and relaxing or resizing it with learned potentials"}, "values": {"refractive_index_at_long_wavelengths": 2.73, "electronic_permittivity": 7.45, "refractive_index_at_589_nm": 2.97, "refractive_index_at_589_nm_by_polarisation": {"at 24° from a": 2.92, "at 26° from b": 2.99, "at 40° from c": 3.02}, "birefringence_at_long_wavelengths": 0.071, "birefringence_at_589_nm": 0.102, "abbe_number": null, "onset_of_direct_absorption_at_1_per_μm_eV": 2.77, "onset_above_band_gap_eV": 0.26, "onset_of_direct_absorption_at_10_per_μm_eV": 3.06, "direct_absorption_at_589_nm_per_μm": 0, "efficiency_of_an_ideal_solar_cell_0.5_μm_thick_by_direct_absorption_percent": 6.8}, "ground_state": {"method": "r²SCAN", "program": "dft", "energy_above_hull_meV_per_atom": 5, "magnetic_order": "none"}, "notes_on_the_results": {"notes": ["Every transition is moved up by 0.75 eV, which makes the least direct gap 2.75 eV, as in HSE06. The band gap in HSE06 is 2.51 eV, and without phonons nothing is absorbed between the two.", "The transition across r²SCAN's least direct gap, at a point near k = (0.12, 0, −0.29), is weak: its Kane energy 2|p|²/m is 0.36 eV, as a mean over polarisations. The first transition at that point whose mean Kane energy is 1 eV or more lies 2.15 eV higher.", "Some polarisation reaches 1 per μm at 2.75 eV, and at 2.90 eV all of them do, a spread of 0.15 eV. The first polarisation lies at 37° from b and the last at 35° from a, 81° apart.", "Up to 10 eV, the mean ε₂, smoothed, has peaks of 9.7 at 4.0 eV and 8.4 at 6.8 eV.", "The mean index rises by 0.2613 from 656 to 486 nm, for an Abbe number of 7.6, which doesn't count, since with phonons the crystal would absorb some of that light across its indirect gap.", "Sunlight (AM1.5G) offers 6.1 mA/cm² above the band gap of 2.51 eV, of which a film 500 nm thick on a mirror, with no reflection at its front, absorbs 3.3 by direct transitions. With only the radiative loss of a perfect absorber with that gap, a film's efficiency would be 6.8%."]}, "run_times": {"this_property": ["HSE06 single point with band energies (21 atoms, 30 k-points, bands at 11 k-points): 42 s on 32 vCPUs (AMD EPYC).", "r²SCAN single point with independent-particle optics, 2 runs (21 atoms, 48 k-points): 19 s (1 k-point for the optics, 82 empty bands) and 8.3 min (127 empty bands) on 16 vCPUs (AMD EPYC).", "Together these used 2.7 vCPU-hours."]}}